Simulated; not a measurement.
{"formula": "BiVO4", "space_group": "Pbcn", "property": "lattice thermal conductivity", "of": {"temperature_K": 300}, "method": {"name": "the phonons' Boltzmann equation with three-phonon, four-phonon and isotope scattering, and wave-like tunnelling between branches, on forces from r²SCAN", "program": "The DFT code, phono3py 4.13 and FourPhonon 1.3, with our own scripts for the force constants", "known_error": "In our test of r²SCAN near 300 K on 7 crystals with such strongly damped phonons, it was typically a factor of 1.4 from the measured value, and mostly too low."}, "notes": ["The conductivity is a mean over directions, for the perfect lattice as it is at 0 K, whether or not that survives to this temperature.", "The force constants were fitted to the forces in 58 randomly displaced supercells, with Born charges found by perturbation theory with r²SCAN.", "The strongest bonds set the cubic forces' share, which says little of a loosely held atom.", "The carriers' medians are weighted by the heat that each mode carries, and that of the free path needn't be the product of the other two. These medians follow whichever modes still carry the heat, so more scattering can raise them.", "The carriers' speed along a direction is only its part that way, and the figures that name no direction are of the mean.", "Branches are counted from the lowest at each wavevector.", "The phonons' mesh has 243 wavevectors, and a listed mode's share of the heat is that of all its equivalent wavevectors together. The modes nearest Γ also stand for the longer waves that the mesh misses, so their shares, and those of the lowest frequencies, depend on the mesh. The four-phonon rates are sampled at random, so the lifetime and share of a mode that is scattered mostly that way can be far off.", "Tunnelling between branches is in the conductivity, and is left out of the shares of the heat and of the medians. Tunnelling isn't calculated again for any figure in grains, with one isotope or without four-phonon scattering.", "The grains' walls are taken to scatter every phonon.", "Wavevectors q are in the reciprocal axes of the conventional cell.", "The vibrations are calculated without spin–orbit coupling, which can shift them with such heavy atoms.", "The remaining notes are on the crystal's structure and ground state.", "A real form can lie above another if it is made at high pressure or temperature. DFT can also misrank two forms, as r²SCAN puts rutile above anatase, and hcp Co above bcc.", "With spin–orbit coupling a gap in r²SCAN is usually too narrow, so it needn't be nearer the real one than the gap without."], "caution": "Some of these results are doubtful; see the notes after them.", "structure": {"cell": {"a": 5.023, "b": 11.979, "c": 5.307}, "sites": [["Bi", "4c", 0, 0.1148, 0.25], ["V", "4c", 0, 0.3935, 0.25], ["O", "8d", 0.1467, 0.3076, 0.0436], ["O", "8d", 0.2442, 0.0343, 0.9154]], "relaxed_in": "r²SCAN", "starting_structure": "a measured one from the Crystallography Open Database"}, "values": {"conductivity_W_per_m_K": 1.3, "conductivity_by_axis_W_per_m_K": {"a": 1.5, "b": 0.84, "c": 1.7}, "isotopically_pure_conductivity_W_per_m_K": 1.4, "conductivity_in_100_nm_grains_W_per_m_K": 1.3, "lattice_thermal_diffusivity_mm2_per_s": 0.56, "isochoric_heat_capacity_MJ_per_m3_K": 2.39, "heat_carriers": {"median_free_path_nm": 1.2, "median_speed_km_per_s": 1.9, "median_lifetime_ps": 0.82, "percent_of_heat_capacity_that_carries_half_the_heat": 7.0}, "heat_carriers_along_the_best_direction": {"median_speed_km_per_s": 1.5, "median_lifetime_ps": 0.63, "percent_of_heat_capacity_that_carries_half_the_heat": 4.0}, "heat_carriers_along_the_worst_direction": {"median_speed_km_per_s": 1.1, "median_lifetime_ps": 0.81, "percent_of_heat_capacity_that_carries_half_the_heat": 1.6}, "frequency_below_which_heat_is_carried_cm-1": {"50%": 99, "90%": 430}, "percent_of_heat_by_frequency_cm-1": {"0 to 100": 50, "100 to 200": 15, "200 to 300": 12, "300 to 400": 10, "400 to 500": 4, "500 to 600": 0, "600 to 700": 3, "700 to 800": 3, "over 800": 2}, "percent_of_heat_by_branch": {"1": 13, "2": 13, "3": 5, "4": 4, "5": 6, "6": 2, "7 to 72": 58}, "modes_that_carry_the_most_heat": [{"branch": 2, "at": "q = (1/9, 0, 1/9)", "equivalent_wavevectors": 4, "frequency_cm-1": 24, "speed_km_per_s": 2.2, "lifetime_ps": 25, "percent_of_heat": 4.8}, {"branch": 1, "at": "q = (1/9, 1/3, 1/9)", "equivalent_wavevectors": 8, "frequency_cm-1": 28, "speed_km_per_s": 1.9, "lifetime_ps": 9.4, "percent_of_heat": 2.8}, {"branch": 5, "at": "q = (0, 1/3, 0)", "equivalent_wavevectors": 2, "frequency_cm-1": 41, "speed_km_per_s": 4.0, "lifetime_ps": 4.5, "percent_of_heat": 2.2}, {"branch": 3, "at": "q = (0, 0, 1/9)", "equivalent_wavevectors": 2, "frequency_cm-1": 30, "speed_km_per_s": 3.8, "lifetime_ps": 7.4, "percent_of_heat": 2.2}, {"branch": 1, "at": "q = (0, 0, 1/9)", "equivalent_wavevectors": 2, "frequency_cm-1": 13, "speed_km_per_s": 2.0, "lifetime_ps": 26, "percent_of_heat": 2.0}, {"branch": 2, "at": "q = (0, 0, 1/9)", "equivalent_wavevectors": 2, "frequency_cm-1": 21, "speed_km_per_s": 2.6, "lifetime_ps": 9.6, "percent_of_heat": 1.3}, {"branch": 1, "at": "q = (1/9, 0, 0)", "equivalent_wavevectors": 2, "frequency_cm-1": 16, "speed_km_per_s": 2.2, "lifetime_ps": 12, "percent_of_heat": 1.3}, {"branch": 2, "at": "q = (1/9, 1/3, 0)", "equivalent_wavevectors": 4, "frequency_cm-1": 26, "speed_km_per_s": 2.1, "lifetime_ps": 6.1, "percent_of_heat": 1.2}], "heat_capacity_weighted_anharmonic_linewidth_percent_of_frequency": 5.7, "cubic_forces_at_classical_thermal_displacements_percent_of_harmonic": 14, "four_phonon_percent_of_heat_carrying_phonons_scattering": 22, "tunnelling_percent_of_conductivity": 40}, "measured": ["Measured on BiVO4 (C2/c): thermal conductivity 1.74 W/(m K) (polycrystal, 96% dense, 295 K, laser flash diffusivity with DSC heat capacity)."], "ground_state": {"method": "r²SCAN", "program": "dft", "energy_above_hull_meV_per_atom": 8, "magnetic_order": "none"}, "notes_on_the_results": {"notes": ["The conductivity would be 22% higher without four-phonon scattering, and unchanged in the relaxation-time approximation.", "Our own correction for the longest sound waves, which phono3py's mesh samples poorly, gives 5% of the conductivity.", "At 300 K its phonons are strongly damped. Heat then also shifts their frequencies, which is left out, and can change the value by a third or more.", "A separate calculation of its harmonic spectrum, by frozen waves, found no imaginary mode at its own wavevectors.", "The remaining notes are on the crystal's structure and ground state.", "The crystal lies 8 meV per atom above another structure of this formula, one from the Materials Project in space group I4_1/a.", "Without spin–orbit coupling, a wide gap in r²SCAN of an oxide of Bi is typically within about 10% of the measured edge of absorption."]}, "run_times": {"this_property": ["Drawing of randomly displaced supercells: 2 s on 4 vCPUs (Intel Xeon).", "r²SCAN single point, 62 runs: from 7 s (96 atoms, 2 k-points) to 45 s (120 atoms, 2×2×2 k-mesh) on 16 vCPUs, summing to 16 min.", "r²SCAN DFPT permittivity and Born charges with their ground state (24 atoms, 48 k-points, further k-points of its own for the field's response): 24 s on 16 vCPUs (AMD EPYC).", "phono3py and FourPhonon, phonon Boltzmann transport with three-phonon scattering and randomly sampled four-phonon processes, after a fit of force constants to given forces (24 atoms, 243 three-phonon q-points): 5.7 min on 16 vCPUs (Intel Xeon).", "Together these used 6.0 vCPU-hours."]}}